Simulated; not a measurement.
{"formula": "CsBaCrCl6", "space_group": "P312", "property": "magnetic ground state among collinear orders", "method": {"name": "r²SCAN+U+rVV10 (U = 1 eV on Cr)", "program": "dft", "known_error": "On oxides and halides with a U in our tests, it told rightly whether a magnet has a net moment or is an antiferromagnet in 158 of 184, missed measured ordered moments by 0.3 μB on average, and gave an order to 10 of 11 that really have none. Its competing phases and elements may have used any of our builds. Put on one zero, their energies agreed within 0.13 meV per atom in nine of ten, but about one magnetic run in fifty ended in another state."}, "notes": ["The moments are spins alone, and a site's is that within a sphere whose radius is about 0.4 of its atom's shortest bond.", "In our tests on five chlorides and bromides, the gap in r²SCAN with a U was up to 1.5 eV too narrow."], "caution": "Some of these results are doubtful; see the notes after them.", "values": {"magnetic_order": "ferromagnetic", "kind_of_order_is_decided_in_this_method": false, "net_moment_μB_per_formula_unit": 3.0, "magnetisation_T": 0.11, "site_moments_μB": {"Cr": 2.75}, "list_of_orders": [{"order": "spins opposed in all of the Cr–Cr pairs at 6.95 Å and none at 7.26 Å", "energy_meV_per_magnetic_atom": -0.1}, {"order": "spins opposed in all of the Cr–Cr pairs at 6.95 Å and 2/3 at 7.26 Å", "energy_meV_per_magnetic_atom": -0.1}, {"order": "spins opposed in none of the Cr–Cr pairs at 6.95 Å and 2/3 at 7.26 Å", "energy_meV_per_magnetic_atom": 0.0}, {"order": "parallel spins", "energy_meV_per_magnetic_atom": 0}]}, "structure": {"cell": {"a": 7.262, "c": 6.954}, "sites": [["Cs", "1a", 0, 0, 0], ["Ba", "1d", "1/3", "2/3", 0.5], ["Cr", "1f", "2/3", "1/3", 0.5], ["Cl", "6l", 0.4037, 0.0686, 0.701]], "relaxed_in": "r²SCAN+U+rVV10 (U = 1 eV on Cr)", "starting_structure": "a calculated one from the Alexandria database"}, "ground_state": {"method": "r²SCAN+U+rVV10", "program": "dft", "energy_above_hull_meV_per_atom": 126}, "notes_on_the_results": {"notes": ["By their coarse meshes of k-points, the list's energies can be several meV off.", "The lowest orders that were compared lie within 1 meV per magnetic atom of each other, so in this method the crystal would order only below about 10 K, if at all, unless other pairs of spins couple more strongly.", "The magnetic order is undecided, since the lowest states are too close to rank with confidence. One of them has opposed spins and no net moment, and the values are for another.", "No state is clearly lower than this one, of those found from five collinear starts. The list's distances and energies, per Cr, are from rougher runs with fewer k-points, on the structure relaxed from parallel spins. With the full k-points, and relaxed only where that promised a gain, the best other state lies 0.1 meV per Cr lower. That is so slight that parallel spins are shown by convention. The gap depends on the order: in r²SCAN+U+rVV10 and on the same k-points, another state, with opposed spins and no net moment, has a gap that is 0.09 eV wider. The list leaves out the state without moments, which lies at +3362."]}}